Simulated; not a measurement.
{"formula": "GaPSe2S2", "space_group": "C2", "property": "refractive index and optical absorption", "method": {"name": "r²SCAN+rVV10 by independent particles, moved to HSE06's gap, without excitons, local fields, phonons or spin–orbit coupling", "program": "dft", "known_error": "In our tests on 54 crystals with direct gaps over 1.2 eV, it missed the refractive index measured below the gap by 3% on average, while Abbe numbers were about a quarter too high, and absorption near the edge was often only half the measured."}, "notes": ["The onsets share the error of HSE06's gap. In our tests on 150 semiconductors to which it gave 1 to 4 eV, HSE06 missed the measured gap by 0.3 eV on average, and was up to about 1 eV too narrow in ionic ones.", "Coordinates of k are in the reciprocal axes of the conventional cell.", "The remaining notes are on the crystal's structure and ground state.", "The gap in r²SCAN+rVV10 is typically 20 to 30% too narrow, by our tests."], "structure": {"cell": {"a": 7.932, "b": 9.078, "c": 5.547, "beta": 133.96}, "sites": [["Ga", "2a", 0, 0, 0], ["P", "2b", 0, 0.2433, 0.5], ["Se", "4c", 0.2234, 0.3724, 0.474], ["S", "4c", 0.2223, 0.1263, 0.9402]], "relaxed_in": "r²SCAN+rVV10", "starting_structure": "a calculated one from the Open Quantum Materials Database"}, "values": {"refractive_index_at_long_wavelengths": 2.48, "electronic_permittivity": 6.16, "refractive_index_at_589_nm": 2.63, "refractive_index_at_589_nm_by_polarisation": {"along b": 2.58, "at 59° from a": 2.62, "at 15° from c": 2.68}, "birefringence_at_long_wavelengths": 0.094, "birefringence_at_589_nm": 0.094, "abbe_number": 13, "onset_of_direct_absorption_at_1_per_μm_eV": 3.44, "onset_above_band_gap_eV": 0.79, "onset_of_direct_absorption_at_10_per_μm_eV": 3.73, "direct_absorption_at_589_nm_per_μm": 0, "efficiency_of_an_ideal_solar_cell_0.5_μm_thick_by_direct_absorption_percent": 1.8}, "ground_state": {"method": "r²SCAN+rVV10", "program": "dft", "energy_above_hull_meV_per_atom": 2, "magnetic_order": "none"}, "notes_on_the_results": {"notes": ["Every transition is moved up by 0.67 eV, which makes the least direct gap 2.95 eV, as in HSE06. The band gap in HSE06 is 2.64 eV, and without phonons nothing is absorbed between the two.", "The transition across r²SCAN+rVV10's least direct gap, at the zone-boundary point k = (0, 1, 0), is weak: its Kane energy 2|p|²/m is 0.02 eV, as a mean over polarisations. The first transition at that point whose mean Kane energy is 1 eV or more lies 1.37 eV higher.", "Direct absorption that is under 1 per μm, but can still matter in a thick piece, begins at the least direct gap of 2.95 eV.", "Some polarisation reaches 1 per μm at 3.33 eV, and at 3.55 eV all of them do, a spread of 0.22 eV. The first polarisation lies along b and the last along c, 90° apart.", "Up to 10 eV, the mean ε₂, smoothed by 0.1 eV, has peaks of 11 at 5.7 eV and 6.7 at 8.4 eV.", "Sunlight (AM1.5G) offers 4.6 mA/cm² above the band gap of 2.64 eV, of which a film 500 nm thick on a mirror, with no reflection at its front, absorbs 0.8 by direct transitions. With only the radiative loss of a perfect absorber with that gap, a film's efficiency would be 1.8%. With so indirect a gap a real film also absorbs with a phonon's help, as silicon does, and could be far more efficient."]}, "run_times": {"this_property": ["HSE06 single point with band energies (6 atoms, 4×4×4 k-mesh, bands at 1 k-point): 11 s on 16 vCPUs (AMD EPYC).", "r²SCAN+rVV10 single point with independent-particle optics (6 atoms, 5×5×5 k-mesh, 59 bands, k·p interpolation between the k-points): 33 s on 4 vCPUs (AMD EPYC).", "r²SCAN+rVV10 single point with independent-particle optics (6 atoms, 5×5×5 k-mesh, 1 k-point for the optics, 11 empty bands): 22 s on 4 vCPUs (AMD EPYC).", "Together these used 6.6 vCPU-minutes."]}}